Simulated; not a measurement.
{"formula": "TlOsH2Br8", "space_group": "C2/m", "property": "Mössbauer parameters", "of": {"nucleus": "189Os"}, "method": {"name": "r²SCAN+rVV10", "program": "dft", "known_error": "These runs use the DFT code's usual PAW data, as the ground state did."}, "notes": ["The parameters are for atoms at rest. Velocities are for the γ ray of 36.2 keV. The coupling is eQVzz, for the ground level's tabulated quadrupole moment Q of +860 mb (Stone, IAEA, INDC(NDS)-0833, 2021).", "The hyperfine field rests on the calculated magnetic order, leaves out its orbital and dipolar parts, which can be as large, and isn't given as a value. It has hardly been tested at this nucleus, and may be several times off.", "The isomer shift is against a source of ¹⁸⁹Ir, from the density at the nucleus by a straight line that is fitted to the measured shifts of 5 sites. So few sites, none of them in an alloy, make the known error itself unsure, and three of them are complex ions, which we calculated in salts of our own choice. We haven't compared this nucleus's calculated couplings with measured ones.", "Spin–orbit coupling is left out, which can move the gradients at and beside Tl and Os. In our tests it moved some heavy elements' by next to nothing, and Bi's in Bi₂Se₃ by over half.", "The gradients are those of the magnetic state, whose order, uneven filling of the orbitals or slight distortion can give a site a gradient or an asymmetry that the structure's symmetry forbids.", "The gradient at Os depends on how its open d shell is filled, which spin–orbit coupling, left out here, can change. In our tests on four salts of Fe with nearly degenerate d orbitals, the splittings were mostly 1.6 to 3 times too large.", "The remaining notes are on the crystal's structure and ground state.", "Without a U, the gap in r²SCAN+rVV10 of a compound with moments on an open d shell can be several times too narrow.", "The magnetic orders were compared without spin–orbit coupling, which is strong on Os, and can change which is lowest.", "r²SCAN+rVV10 can choose the wrong magnetic order, or give one to a crystal that really has none."], "values": {"sites": {"Os": {"isomer_shift_mm_per_s": 0.41, "quadrupole_coupling_mm_per_s": 2.59, "Vzz_1e21_V_per_m2": 3.63, "asymmetry": 0.04, "Vzz_axis": "at 84° to its shortest bond (to Br)", "contact_hyperfine_field_T": null}}}, "structure": {"cell": {"a": 10.64, "b": 7.278, "c": 8.748, "beta": 99.06}, "sites": [["Tl", "2a", 0, 0, 0], ["Os", "2c", 0, 0, 0.5], ["H", "4i", 0.2818, 0, 0.7828], ["Br", "4i", 0.2323, 0, 0.5133], ["Br", "4i", 0.3151, 0, 0.9509], ["Br", "8j", 0.0188, 0.2422, 0.6999]], "relaxed_in": "r²SCAN+rVV10", "starting_structure": "a calculated one from the Alexandria database"}, "ground_state": {"method": "r²SCAN+rVV10", "program": "dft", "energy_above_hull_meV_per_atom": 19, "magnetic_order": "antiferromagnetic"}, "notes_on_the_results": {"notes": ["At Os the calculation gives a contact hyperfine field of size 48.8 T.", "By Löwdin's projections in the DFT code, Os's d orbitals hold 6.38 electrons, and dxy + dx²−y² − (dxz + dyz)/2 − dz² is +0.02, with z along the axis of Vzz. These counts move charge from anions to cations, so they compare only between sites with like neighbours, and to about 0.03 electron. A positive imbalance makes Vzz more positive, but uneven p orbitals, which aren't counted, often outweigh it.", "The remaining notes are on the crystal's structure and ground state.", "The crystal's relaxation began in space group P-1 with 12 atoms in the primitive cell, and ended within 0.03 Å of the higher symmetry of space group C2/m."]}, "run_times": {"this_property": ["r²SCAN+rVV10 single point with electric field gradients (24 atoms, 64 k-points, spin-polarised): 1.8 min on 16 vCPUs (Intel Xeon).", "r²SCAN+rVV10 single point (24 atoms, 64 k-points, spin-polarised): 1.8 min on 16 vCPUs (Intel Xeon).", "Together these used 57 vCPU-minutes."]}}